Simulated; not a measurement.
{"formula": "Na3HgF7", "space_group": "Cm", "property": "magnetic ground state among collinear orders", "method": {"name": "r²SCAN", "program": "dft", "known_error": "On insulators without a U in our tests, it told rightly whether a magnet has a net moment or is an antiferromagnet in 124 of 135, missed measured ordered moments by 0.4 μB on average, and gave an order to 9 of 22 that really have none. Its competing phases and elements may have used any of our builds. Put on one zero, their energies agreed within 0.13 meV per atom in nine of ten, but about one magnetic run in fifty ended in another state."}, "notes": ["The moments are spins alone, and a site's is that within a sphere whose radius is about 0.4 of its atom's shortest bond.", "A label such as F1 counts that element's sites, in the structure's order.", "The values with spin–orbit coupling rest on a further run, with no atom moved and the spins started along c. All the others leave it out.", "The ground state's two gaps alone don't show whether spin–orbit coupling has inverted the bands."], "caution": "Some of these results are doubtful; see the notes after them.", "structure": {"cell": {"a": 7.869, "b": 7.5, "c": 6.287, "beta": 124}, "sites": [["Na", "2a", 0, 0, 0], ["Na", "4b", -0.0019, 0.2649, 0.4594], ["Hg", "2a", 0.5261, 0, 0.98], ["F", "2a", -0.0666, 0, 0.2939], ["F", "2a", 0.3447, 0, 0.1327], ["F", "2a", 0.6502, 0, 0.7533], ["F", "4b", 0.1429, 0.2749, 0.221], ["F", "4b", 0.365, 0.2127, 0.724]], "relaxed_in": "r²SCAN", "starting_structure": "a calculated one from the Alexandria database"}, "values": {"magnetic_order": "ferromagnetic", "kind_of_order_is_decided_in_this_method": false, "net_moment_μB_per_formula_unit": 2.0, "magnetisation_T": 0.15, "site_moments_μB": {"Hg": 0.52, "F1": 0.09, "F2": 0.23, "F3": 0.21, "F4": 0.25, "F5": 0.24}, "with_spin_orbit": {"sizes_of_spin_moments_μB": {"Hg": 0.52, "F": {"from": 0.08, "to": 0.24}}, "net_spin_moment_μB_per_formula_unit": 1.94}, "without_it_on_the_same_k_points": {"sizes_of_spin_moments_μB": {"Hg": 0.52, "F": {"from": 0.09, "to": 0.25}}, "net_spin_moment_μB_per_formula_unit": 2.0}, "list_of_orders": [{"order": "parallel spins", "energy_meV_per_magnetic_atom": 0}, {"order": "spins opposed in none of the Hg–Hg pairs at 5.44 Å and all at 6.29 Å", "energy_meV_per_magnetic_atom": 1.6}, {"order": "spins opposed in all of the Hg–Hg pairs at 5.44 Å and all at 6.29 Å", "energy_meV_per_magnetic_atom": 3.2}, {"order": "spins opposed in all of the Hg–Hg pairs at 5.44 Å and none at 6.29 Å", "energy_meV_per_magnetic_atom": 3.3}]}, "ground_state": {"method": "r²SCAN", "program": "dft", "energy_above_hull_meV_per_atom": 42}, "notes_on_the_results": {"notes": ["By their coarse meshes of k-points, the list's energies can be several meV off.", "The crystal's relaxation moved far from the starting structure.", "The magnetic order is undecided, since the lowest states are too close to rank with confidence. One of them has opposed spins and no net moment, and the values are for another.", "This is the lowest state found from 11 collinear starts. The list's distances and energies, per Hg, are from rougher runs with fewer k-points, on the structure relaxed from parallel spins. With the full k-points, and relaxed only where that promised a gain, the best other state lies 1.6 meV per Hg higher. The list leaves out further states, from +4.1 up.", "In r²SCAN, a gap as narrow as this crystal's is often half the real one, or less."]}}